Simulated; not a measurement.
{"title": "On amorphous HfO₂ with 6.7 F per nm², BBr₃ hands one Br to one Hf atom, and leaves with one of the surface's halogen atoms", "sort": "barrier of a ligand exchange", "process": "A model of a step in thermal atomic layer etching. Materials and reagents are varied systematically, so this pair needn't be a known or workable etch.", "equation": "F* + BBr₃ → Br* + BFBr₂", "notation": "A star marks what is bound to the surface. Each gas is the one written molecule, though some would condense or form dimers, as those of Al and Ga do strongly.", "surface": "amorphous HfO₂ with 6.7 F per nm². The reacting atom is one of the top Hf atoms, chosen for its bonds to F. It starts with 5 F and 1 O as neighbours, of which 1 F is terminal. Only paths that hand the ligand to that atom were searched. A deeper search found a form 0.21 eV lower in r²SCAN+rVV10, from which no path was sought.", "series": [{"series": "On fluorides and fluorinated surfaces, BBr₃ hands one Br to a metal atom, and leaves with one of the surface's halogen atoms", "what_changes": "the surface", "here": "amorphous HfO₂ with 6.7 F per nm²"}, {"series": "On surfaces of HfO₂ that end in a halide, BBr₃ hands one Br to a metal atom, and leaves with one of the surface's halogen atoms", "what_changes": "the face or the site", "here": "amorphous HfO₂ with 6.7 F per nm²"}, {"series": "On amorphous HfO₂ with 6.7 F per nm², a reagent hands one Br to one Hf atom, and leaves with one of the surface's halogen atoms", "what_changes": "the reagent", "here": "BBr₃"}, {"series": "On amorphous HfO₂ with 6.7 F per nm², BL₃ hands one L to one Hf atom, and leaves with one of the surface's halogen atoms", "what_changes": "the ligand L", "here": "Br"}], "method": {"slab": "The slab was cut from a glass that the learned potential PET-MAD-S 1.6 quenched from the melt, and that r²SCAN+rVV10 relaxed to zero stress. Its lower part is held, and carries three split water molecules. That potential placed the water, and annealed the slab, and r²SCAN+rVV10 then chose among several forms. The top's F atoms took the places of the hydroxyls from four split water molecules. For this record DFT relaxed all but the 49 held atoms of the slab's 97 (Hf₂₈H₆O₅₅F₈), in a periodic cell of 11.05 by 10.82 Å at 92° (1.19 nm²) that is 27.5 Å high.", "dft": "Plane-wave PAW DFT, with a cutoff of 570 eV (around which the plane waves fade out), the Γ point alone, Gaussian smearing of 0.02 eV and a dipole correction. Each gas is one molecule in a box, at the same cutoff. Structures were converged on r²SCAN+rVV10's own forces, to 0.03 eV/Å unless a doubt says otherwise, by our optimiser, in which a learned potential only chooses the next point. Each energy is then a single point with a search for lower electronic states, magnetic ones included. The values in HSE06-D3(BJ), rev-vdW-DF2, RPBE and ωB97M-V are such single points on r²SCAN+rVV10's structures, and not those methods' own minima or saddles. RPBE has no dispersion term, so can put a state that dispersion binds, as it does a large adsorbed molecule, far too high.", "search": "Paths were searched with the potential PET-MAD (PET-MAD-S 1.6, learned from r²SCAN without spin), with D3(BJ) added. From 33 choices of reacting atoms it relaxed 222 poses with the bonds half made, tried to climb from 35 of them to saddles, and drove the bonds from 20 other starts, and found 39 paths, repeats included. The choices were of these sorts: B goes to a terminal F of the same Hf atom; B goes to a bridging F of the same Hf atom; B goes to a bridging F that isn't bonded to that Hf atom. 6 of the lowest paths were then tried in DFT. The record gives one that runs downhill from the gas if there is one, and otherwise the lowest, preferring those without side reactions. A lower path, or another reaction altogether, may exist. Any barrier between the gas and the path's start wasn't searched for in DFT. Where a path's products lie above its saddle, it was ranked mostly by their energy in the potential. The potential also searched for deeper bound states, from about 30 starts in which the ligand had already passed. DFT relaxed the adsorbed complex from a given start, which was adapted from a like gas's structure on this face. DFT relaxed the deeper bound state itself from a given start, which was adapted from a like gas's structure on this face.", "zero_point_terms": "They are harmonic, from the vibrations of 11 atoms at and around the reacting bonds, with all the others held.", "warnings": "The optimiser's points go through the program's interface for dynamics, which can warn of a trajectory's energy whenever the search jumps to an unrelated structure. A real change of electronic state at a given structure shows against its single point, and is then listed as a doubt."}, "known_errors": ["This sort missed our check against the temperatures at which chlorosilanes begin to exchange Cl for F on fluoride powders, which tests only an order. Over 14 cases, the path's highest point over the free reagent in r²SCAN+rVV10 put 16 of 22 like pairs (73%) in the measured order, where the mark was 75% and chance gives 50%. No other reagent or sort of surface was tested. Si(CH₃)₄, which doesn't react, lay above SiCl₄ on 5 of the 5 fluorides that have both values, where the mark was 5 of 6. No single step's measured barrier was found.", "A search with twice the effort and another seed led DFT to a highest saddle or a product over 0.1 eV lower in 8 of 28 repeated cases (by up to 1.19 eV), and to another sort of outcome in 3. On bare oxides alone, it found a lower one in 4 of 7. A finer k-mesh changed 14 cases' energies by 0.003 eV on average (0.4% of their mean size), and by at most 0.01.", "Molecules and crystals passed our check of the changes between like cases, against measured or tabulated enthalpies, which include the vibrations that these energies lack. r²SCAN+rVV10's mean errors, with their shares of the enthalpies' mean size, were 0.17 eV (5%) for 19 sublimations of halides, 0.10 eV (9%) for 13 gaseous dimers and adducts, 0.31 eV (33%) for 9 gas reactions that each exchange two to four F for Cl (half of it from InF₃ alone) and 0.33 eV (35%) for 4 reactions that form gaseous acetylacetonates. In the first two groups its values mostly lie above the enthalpies. On r²SCAN+rVV10's structures the four shares were 4, 8, 50 and 52% in HSE06-D3(BJ); 11, 10, 39 and 46% in rev-vdW-DF2; 43, 42, 41 and 53% in RPBE; 4, 5, 35 and 24% in ωB97M-V.", "Energies are electronic ones, extrapolated to no smearing, with no zero-point, thermal or entropy terms and no spin–orbit coupling. They hold for this slab and coverage, and the slab's size wasn't varied for this case."], "doubts": ["This is one patch of 1.2 nm² of one glass, whose sites differ from each other and from other patches'.", "Some of these results are doubtful; see the notes after them."], "reacting_bonds": {"site_and_mechanism": "B goes to a terminal F of the same Hf atom", "bonds_to_form": ["Br101–Hf55", "B98–F97"], "bonds_to_break": ["B98–Br101"], "bonds_free_to_break_or_stay": ["F97–Hf55"]}, "outcome": "No saddle was found on this path. The path rose to a shallow minimum 0.10 eV above its start. So as far as it was followed, this path needs only the rise to the products apart. The rest of the way to the gas wasn't calculated. Off this path, a larger rise is the leaving molecule's desorption (with any later settling of the surface), after the exchange, from the most strongly bound state that was found.", "values": [{"quantity": "rise with no saddle", "definition": "The energy of the products apart less that of the adsorbed complex. r²SCAN+rVV10 found no saddle on the way. The other methods didn't test for one.", "eV": {"r²SCAN+rVV10": 1.07, "HSE06-D3(BJ)": 1.26, "rev-vdW-DF2": 0.8, "RPBE": -0.5, "ωB97M-V": 1.09}, "agreement": "The slab's 4 methods with dispersion span 0.46 eV, or 43% of r²SCAN+rVV10's value. RPBE, without dispersion, has the opposite sign to r²SCAN+rVV10.", "zero_point_term_to_add_eV": {"r²SCAN+rVV10": -0.02}}, {"quantity": "largest rise", "definition": "Each method's own largest rise from one state to a later one, between the reactants and the products, among the path's states that it calculated. In r²SCAN+rVV10 it's from the adsorbed complex to the products apart.", "eV": {"r²SCAN+rVV10": 1.07, "HSE06-D3(BJ)": 1.26, "rev-vdW-DF2": 0.8, "RPBE": 0.25, "ωB97M-V": 1.09}, "agreement": "The slab's 4 methods with dispersion span 0.46 eV, or 43% of r²SCAN+rVV10's value.", "zero_point_term_to_add_eV": {"r²SCAN+rVV10": -0.02}}, {"quantity": "adsorption energy", "definition": "The energy of the adsorbed complex less that of the reactants apart. It's negative where the gas binds. That state is a chemically bound adduct, with B98–O83 formed. Only places near the reacting sites were searched.", "eV": {"r²SCAN+rVV10": -1.52, "HSE06-D3(BJ)": -1.76, "rev-vdW-DF2": -1.16, "RPBE": 0.21, "ωB97M-V": -1.57}, "agreement": "The slab's 4 methods with dispersion agree on the sign, and span 0.60 eV, or 39% of r²SCAN+rVV10's value. RPBE, without dispersion, has the opposite sign to r²SCAN+rVV10.", "zero_point_term_to_add_eV": {"r²SCAN+rVV10": 0.04}}, {"quantity": "reaction energy", "definition": "The energy of the products apart less that of the reactants apart. It's negative where the step releases energy. The surface after was relaxed from this path's end, and may not be in its lowest form.", "eV": {"r²SCAN+rVV10": -0.44, "HSE06-D3(BJ)": -0.5, "rev-vdW-DF2": -0.36, "RPBE": -0.29, "ωB97M-V": -0.48}, "agreement": "The slab's 4 methods with dispersion agree on the sign, and span 0.14 eV, or 32% of r²SCAN+rVV10's value. RPBE, without dispersion, has the same sign as r²SCAN+rVV10.", "zero_point_term_to_add_eV": {"r²SCAN+rVV10": 0.02}}, {"quantity": "reaction energy before anything leaves", "definition": "The energy of the path's end less that of the reactants apart.", "eV": {"r²SCAN+rVV10": -0.65, "HSE06-D3(BJ)": -0.67, "rev-vdW-DF2": -0.41, "RPBE": 0.25, "ωB97M-V": -0.71}, "agreement": "The slab's 4 methods with dispersion agree on the sign, and span 0.30 eV, or 46% of r²SCAN+rVV10's value. RPBE, without dispersion, has the opposite sign to r²SCAN+rVV10.", "zero_point_term_to_add_eV": {"r²SCAN+rVV10": 0.03}}, {"quantity": "desorption energy of what leaves", "definition": "The energy of the products apart less that of the path's end. It includes the surface's relaxation afterwards, and no barrier to it was searched for.", "eV": {"r²SCAN+rVV10": 0.2, "HSE06-D3(BJ)": 0.18, "rev-vdW-DF2": 0.04, "RPBE": -0.54, "ωB97M-V": 0.22}, "agreement": "The slab's 4 methods with dispersion agree on the sign, and span 0.18 eV, or 90% of r²SCAN+rVV10's value. RPBE, without dispersion, has the opposite sign to r²SCAN+rVV10.", "zero_point_term_to_add_eV": {"r²SCAN+rVV10": -0.01}}, {"quantity": "reaction energy once the surface has settled", "definition": "The same equation's energy, with the surface after in the lowest form that was found for the ligand on that atom. It was relaxed by DFT, at a cutoff of 570 eV throughout, and no path to it was calculated. This record's doubts don't cover that form. It counts from the lower form of the starting surface, and not from the path's own. Any moves count from a rebuilt surface, 0.21 eV below the prepared one in r²SCAN+rVV10, in which the Hf atom has 5 F and 1 O as neighbours. An O and an F beside that atom have traded sites.", "eV": {"r²SCAN+rVV10": -0.52, "rev-vdW-DF2": -0.48, "RPBE": -0.36, "HSE06-D3(BJ)": -0.66, "ωB97M-V": -0.56}, "agreement": "The slab's 4 methods with dispersion agree on the sign, and span 0.18 eV, or 35% of r²SCAN+rVV10's value. RPBE, without dispersion, has the same sign as r²SCAN+rVV10."}, {"quantity": "energy of the deepest bound state that was found", "definition": "From the reactants apart. DFT relaxed it from a given start. The way into it wasn't calculated. In it the exchange is done, and the molecule that is to leave is still adsorbed. It has the bonds Hf55–Br100 2.49, Hf69–F97 2.33, O83–B98 1.44, Hf84–Br99 2.85, F97–B98 1.43, B98–Br99 2.12 and B98–Br101 1.96 Å.", "eV": {"r²SCAN+rVV10": -2.14, "HSE06-D3(BJ)": -2.3, "rev-vdW-DF2": -1.68, "RPBE": -0.33, "ωB97M-V": -2.2}, "agreement": "The slab's 4 methods with dispersion agree on the sign, and span 0.62 eV, or 29% of r²SCAN+rVV10's value. RPBE, without dispersion, has the same sign as r²SCAN+rVV10."}, {"quantity": "rise from that state", "definition": "The energy of the leaving gas and the surface after the step, less that state's. It is the leaving molecule's desorption (with any later settling of the surface), after the exchange, from the most strongly bound state that was found. It matters only if the molecule reaches that state. The other values count from the path's own states.", "eV": {"r²SCAN+rVV10": 1.7, "HSE06-D3(BJ)": 1.81, "rev-vdW-DF2": 1.32, "RPBE": 0.04, "ωB97M-V": 1.72}, "agreement": "The slab's 4 methods with dispersion span 0.49 eV, or 29% of r²SCAN+rVV10's value."}], "notes": ["DFT also converged a saddle of a proposed path, at -0.44 eV from the reactants apart, which isn't on the path that is given."], "states": {"about": "All of these are r²SCAN+rVV10's, unless a key names another method. An atom's number is its place in the cell, and a bonded neighbour is any atom within about 1.3 times the sum of the covalent radii, which at a saddle can be a mere contact. Energies count from the surface before the step, with any arriving gas far away. Stiff vibrations are the harmonic ones above 1300 cm⁻¹, of the atoms around the reacting bonds alone. A slab's gap and edges are those of the whole thin slab at its k-points, surface states and underside included, so they aren't the material's own. Where a molecule has no bound empty level, its LUMO is a state of its box. The dipole is the whole cell's, and is positive where its positive end is on top.", "in_order": [{"state": "the surface before the step", "is": "a minimum", "lengths_Å": {"F97–Hf55": 1.89}, "bonded_neighbours_Å": {"Hf55": "F97 1.89, F72 2.06, F96 2.09, F70 2.15, F94 2.16, O81 1.96", "F97": "Hf55 1.89"}, "bader_charges_e": {"Hf55": 2.81, "F97": -0.69}, "gap_eV": {"r²SCAN+rVV10": 4.34, "HSE06-D3(BJ)": 5.45}, "band_edges_from_the_vacuum_eV": {"r²SCAN+rVV10": {"highest_filled": -7.09, "lowest_empty": -2.74}, "HSE06-D3(BJ)": {"highest_filled": -7.78, "lowest_empty": -2.34}}, "dipole_e_Å": -0.4}, {"state": "the arriving gas", "is": "a molecule of BBr₃", "lengths_Å": {"B98–Br101": 1.9}, "bonded_neighbours_Å": {"B98": "Br101 1.90, Br99 1.90, Br100 1.90", "Br101": "B98 1.90"}, "bader_charges_e": {"B98": 1.73, "Br101": -0.58}, "homo_lumo_gap_eV": {"r²SCAN+rVV10": 4.63, "HSE06-D3(BJ)": 5.41}}, {"state": "the adsorbed complex", "is": "a minimum off the path, the lowest that was found with the gas whole, which may lie at another site", "energy_eV": -1.52, "lengths_Å": {"B98–Br101": 2.12, "B98–O83": 1.44, "Br99–Hf84": 2.83}, "bonded_neighbours_Å": {"O83": "B98 1.44, Hf69 2.27, Hf84 2.30, Hf64 2.53", "Hf84": "O81 2.07, O68 2.08, O54 2.13, O78 2.14, O83 2.30, F94 2.11, Br99 2.83", "B98": "O83 1.44, Br100 1.96, Br99 2.11, Br101 2.12", "Br99": "B98 2.11, Hf84 2.83", "Br101": "B98 2.12, Hf69 3.05"}, "bader_charges_e": {"O83": -1.55, "Hf84": 2.71, "B98": 1.8, "Br99": -0.52, "Br101": -0.56, "sum over the atoms from the gas": 0.15}, "gap_eV": {"r²SCAN+rVV10": 3.89, "HSE06-D3(BJ)": 4.81}, "dipole_e_Å": -0.76, "other_bonds_since_the_reactants": "Hf69–Br101, O83–B98 and Hf84–Br99 formed"}, {"state": "the path's start", "is": "a minimum", "energy_eV": -0.75, "lengths_Å": {"Br101–Hf55": 2.75, "B98–F97": 1.44, "B98–Br101": 2.19, "F97–Hf55": 2.2}}, {"state": "the path's end", "is": "a minimum", "energy_eV": -0.65, "lengths_Å": {"Br101–Hf55": 2.6, "B98–F97": 1.36, "B98–Br101": 2.97, "F97–Hf55": 2.41}, "bonded_neighbours_Å": {"Hf55": "O81 1.96, F72 2.06, F96 2.07, F70 2.11, F94 2.15, F97 2.41, Br101 2.60", "F97": "B98 1.36, Hf55 2.41", "B98": "F97 1.36, Br99 1.89, Br100 1.89", "Br101": "Hf55 2.60"}, "bader_charges_e": {"Hf55": 2.75, "F97": -0.88, "B98": 2.0, "Br101": -0.63}, "gap_eV": {"r²SCAN+rVV10": 4.36, "HSE06-D3(BJ)": 5.45}, "dipole_e_Å": -0.36}, {"state": "the surface after the step", "is": "a minimum", "lengths_Å": {"Br101–Hf55": 2.51}, "bonded_neighbours_Å": {"Hf55": "O81 1.94, F72 2.06, F96 2.08, F70 2.14, F94 2.15, Br101 2.51", "Br101": "Hf55 2.51"}, "bader_charges_e": {"Hf55": 2.69, "Br101": -0.6}, "gap_eV": {"r²SCAN+rVV10": 4.35, "HSE06-D3(BJ)": 5.45}, "band_edges_from_the_vacuum_eV": {"r²SCAN+rVV10": {"highest_filled": -7.23, "lowest_empty": -2.88}, "HSE06-D3(BJ)": {"highest_filled": -7.92, "lowest_empty": -2.47}}, "dipole_e_Å": -0.49}, {"state": "the leaving gas", "is": "a molecule of BBr₂F", "lengths_Å": {"B98–F97": 1.31}, "stiff_vibrations_per_cm": [1315], "bonded_neighbours_Å": {"F97": "B98 1.31", "B98": "F97 1.31, Br99 1.90, Br100 1.90"}, "bader_charges_e": {"F97": -0.84, "B98": 2.03}, "homo_lumo_gap_eV": {"r²SCAN+rVV10": 5.67, "HSE06-D3(BJ)": 6.46}}]}, "structures": {"about": "Positions in Å of the reacting groups and the atoms that hold them, with the vacuum along +z. The minima and saddles are r²SCAN+rVV10's. The slab is periodic in its plane, so two bonded atoms may be printed a cell apart.", "the path's start": "Hf55 4.62 5.52 16.82; F70 6.75 5.42 16.78; F72 5.12 3.53 16.91; O81 3.39 5.24 15.36; F94 3.17 7.07 17.08; F96 5.49 7.12 15.83; F97 3.09 4.75 18.21; B98 3.36 4.90 19.62; Br99 1.94 5.92 20.48; Br100 3.85 3.18 20.40; Br101 5.15 6.13 19.45", "the path's end": "Hf55 4.64 5.55 16.88; F70 6.73 5.34 16.71; F72 5.05 3.53 17.00; O81 3.37 5.23 15.42; F94 3.13 7.07 17.11; F96 5.50 7.13 15.86; F97 2.79 4.70 18.18; B98 2.67 4.57 19.52; Br99 1.50 5.76 20.40; Br100 3.38 3.00 20.31; Br101 5.16 6.18 19.35", "the deeper bound state": "Hf55 4.69 5.56 16.83; Hf69 -1.01 8.62 14.78; F70 6.81 5.57 16.93; F72 5.22 3.57 16.78; O81 3.30 5.21 15.49; O83 0.96 8.77 16.04; Hf84 1.91 6.77 15.56; F94 3.43 7.25 16.94; F96 5.52 7.09 15.69; F97 -1.07 8.81 17.10; B98 0.34 8.81 17.34; Br99 0.72 6.89 18.14; Br100 4.15 5.32 19.25; Br101 0.81 10.25 18.59"}, "notes_on_the_results": {"doubts": ["In the adsorbed complex, from which the rise with no saddle counts, the gas is bonded to Hf69, O83 and Hf84 and not to the reacting site. In r²SCAN+rVV10 0.77 eV of that value is its move from there to the path's start."]}, "run_times": ["search for a molecule's low forms with the learned potential OrbMol-v2, 2 runs (4 atoms): 11 to 13 s each on 8 vCPUs (AMD EPYC).", "search for the step's paths with the learned potential PET-MAD and D3(BJ) (101 atoms): 4,722 s on 16 vCPUs (AMD EPYC).", "r²SCAN+rVV10 relaxation, with the learned potential PET-MAD choosing the steps, 21 runs (97 to 101 atoms): 42 to 235 s each on 16 vCPUs (AMD EPYC, AMD EPYC 9755, Intel Xeon).", "r²SCAN+rVV10 single point, with a search for lower electronic states, 23 runs (97 to 101 atoms): 88 to 352 s each on 16 vCPUs (AMD EPYC, AMD EPYC 9755, Intel Xeon, Intel Xeon 6975P-C).", "r²SCAN+rVV10 relaxation of a molecule in the DFT code, with the learned potential PET-MAD choosing the steps, 3 runs (4 atoms): 14 to 41 s each on 8 vCPUs (AMD EPYC).", "r²SCAN+rVV10 single point of a molecule in the DFT code, with a search for lower electronic states, 5 runs (4 atoms): 17 to 60 s each on 8 vCPUs (AMD EPYC).", "r²SCAN+rVV10 search for saddles and their ends in the DFT code, with the learned potential PET-MAD choosing the steps (101 atoms): 1,326 s on 16 vCPUs (AMD EPYC).", "rev-vdW-DF2 single point of a molecule in the DFT code, with a search for lower electronic states, 4 runs (4 atoms): 21 to 47 s each on 8 vCPUs (AMD EPYC, Intel Xeon).", "RPBE single point of a molecule in the DFT code, with a search for lower electronic states, 4 runs (4 atoms): 10 to 20 s each on 8 vCPUs (AMD EPYC).", "HSE06-D3(BJ) single point of a molecule in the DFT code, with a search for lower electronic states, 3 runs (4 atoms): 23 to 46 s each on 8 vCPUs (AMD EPYC, Intel Xeon).", "ωB97M-V single point of a molecule in the DFT code, with a search for lower electronic states, 3 runs (4 atoms): 52 to 163 s each on 8 vCPUs (AMD EPYC).", "rev-vdW-DF2 single point, with a search for lower electronic states, 6 runs (97 to 101 atoms): 62 to 185 s each on 16 vCPUs (AMD EPYC, AMD EPYC 9755, Intel Xeon, Intel Xeon 6975P-C).", "RPBE single point, with a search for lower electronic states, 6 runs (97 to 101 atoms): 47 to 110 s each on 16 vCPUs (AMD EPYC, AMD EPYC 9755, Intel Xeon 6975P-C).", "HSE06-D3(BJ) single point, with a search for lower electronic states, 6 runs (97 to 101 atoms): 20 to 34 s each on one H100.", "ωB97M-V single point, with a search for lower electronic states (97 atoms): 43 s on one H200.", "rev-vdW-DF2 single points on 3 structures in the DFT code, with a search for lower electronic states (101 atoms): 278 s on 16 vCPUs (AMD EPYC).", "RPBE single points on 3 structures in the DFT code, with a search for lower electronic states (101 atoms): 164 s on 16 vCPUs (AMD EPYC).", "HSE06-D3(BJ) single points on 3 structures in the DFT code, with a search for lower electronic states (101 atoms): 1,412 s on 16 vCPUs (AMD EPYC).", "ωB97M-V single points on 3 structures in the DFT code, with a search for lower electronic states (101 atoms): 139 s on one H100.", "r²SCAN+rVV10 force constants by finite differences in the DFT code, 5 runs (97 to 101 atoms): 490 to 1,407 s each on 16 vCPUs (AMD EPYC, Intel Xeon 6975P-C, Intel Xeon Platinum 8488C).", "r²SCAN+rVV10 force constants by finite differences in the DFT code, 2 runs (4 atoms): 79 to 142 s each on 8 vCPUs (AMD EPYC).", "search for bound states with the learned potential PET-MAD and D3(BJ), 2 runs (101 atoms): 262 to 357 s each on 16 vCPUs (AMD EPYC, AMD EPYC 9755).", "ωB97M-V single point, with a search for lower electronic states, 5 runs (97 to 101 atoms): 39 to 63 s each on one H100.", "search for low forms with the learned potential PET-MAD and D3(BJ), 2 runs (92 to 97 atoms): 1,156 to 3,118 s each on 16 vCPUs (AMD EPYC).", "search for low forms with the learned potential PET-MAD and D3(BJ), 2 runs (92 to 97 atoms): 1,340 to 1,864 s each on 32 vCPUs (AMD EPYC, Intel Xeon).", "r²SCAN+rVV10 relaxation of a molecule in the DFT code, with the learned potential OrbMol-v2 choosing the steps, 2 runs (4 atoms): 14 to 15 s each on 16 vCPUs (AMD EPYC).", "HSE06-D3(BJ) single point of a molecule in the DFT code, with a search for lower electronic states (4 atoms): 11 s on one H200.", "ωB97M-V single point of a molecule in the DFT code, with a search for lower electronic states (4 atoms): 12 s on one H200."]}